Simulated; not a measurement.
{"formula": "KSb", "space_group": "P2_1/c", "property": "an insulator's quasiparticle gap, as photoemission measures it", "method": {"name": "G₀W₀, starting from the crystal as relaxed in r²SCAN+rVV10", "program": "dft", "settings": {"start": "r²SCAN"}, "as_run": ["G₀W₀ from r²SCAN, by the DFT code, on the structure that r²SCAN+rVV10 relaxed in the DFT code, with the screening's full dependence on frequency and without spin–orbit coupling or phonons."], "by_quantity": ["band gap, least direct gap: G₀W₀ from r²SCAN"], "in_general": "One step of many-body perturbation theory corrects a starting functional's band edges for screened exchange and correlation. Excitons, phonons and spin–orbit coupling, which usually lower absorption edges, are left out. Started from r²SCAN it averaged 0.1 eV above 24 simple solids' measured gaps, and started from HSE06 0.3, scattering by 0.2. From r²SCAN, shallow filled d levels left gaps too narrow, by 1.4 eV in CuCl and 0.5 in ZnO, probably partly because our basis is incomplete. The DFT code calculates the quasiparticle levels. Our own scripts extrapolate them in plane waves and k-points, interpolate the corrections onto the crystal's denser bands, and for heavy atoms may estimate spin–orbit coupling from its effect in r²SCAN."}, "notes": ["G₀W₀ from r²SCAN, by the DFT code, on the structure that r²SCAN+rVV10 relaxed in the DFT code, with the screening's full dependence on frequency and without spin–orbit coupling or phonons."], "caution": "Some of these results are doubtful; see the notes after them.", "structure": {"cell": {"a": 7.149, "b": 6.932, "c": 13.352, "beta": 115.02}, "sites": [["K", "4e", 0.2205, 0.0992, 0.3313], ["K", "4e", 0.2403, 0.6675, 0.5325], ["Sb", "4e", 0.3175, 0.1677, 0.6217], ["Sb", "4e", 0.3207, 0.5995, 0.2869]], "relaxed_in": "r²SCAN+rVV10", "starting_structure": "a measured one from the Crystallography Open Database"}, "values": {"band_gap_by_G₀W₀_from_r²SCAN_in_eV": 1.56, "least_direct_gap_by_G₀W₀_from_r²SCAN_in_eV": 1.58, "excess_of_the_least_direct_gap_over_the_band_gap_by_G₀W₀_from_r²SCAN_in_eV": 0.03}, "notes_on_the_results": {"notes": ["Band gap by G₀W₀: 1.56 eV, indirect, from a point near k = (0.12, 0, 0.25) to a point near k = (0.25, 0, −0.06). At their nearest, the two edges' k-points lie 0.15 Å⁻¹ apart. The least direct gap is 1.58 eV, at a point near k = (0.21, 0, 0.03). Here k is in the reciprocal axes of the conventional cell.", "In r²SCAN without rVV10, G₀W₀'s two edge states lie 0.96 eV apart. With bare exact exchange in place of r²SCAN's exchange and correlation they would lie 5.5 eV apart, so screening takes back 4.0 eV. The quasiparticles' weights Z are 0.73 at the top and 0.75 at the bottom.", "Convergence: 8 k-points, with the screening and the empty bands cut off at 100 eV, give an unconverged 1.52 eV. Extrapolating the mesh, from 4 and 8 points, changes that by +0.04 eV. Extrapolating the basis, by runs with harder PAW files and cutoffs of up to 260 eV on a coarser mesh, and by a remainder that is fitted to higher cutoffs in small cells, changes it by −0.01 eV. An edge lies between the mesh's points, where the correction is interpolated. The numerical error is about ±0.06 eV, mostly from the basis.", "Spin–orbit coupling narrows r²SCAN's gap by 0.03 eV, and with its effect on each edge G₀W₀ would give about 1.52 eV."], "on_the_method": {"caveats": ["An edge lies between the mesh's points, where the correction is interpolated. The numerical error is about ±0.06 eV, mostly from the basis."], "uncertainty_of_the_calculation": {"band gap": "0.06 eV"}}}, "run_times": {"this_calculation": ["G₀W₀@r²SCAN quasiparticle energies with their ground state, 3 runs (16 atoms): from 16 s (4 k-points, 1,457 bands, 100 eV screening cutoff) to 42 s (2 k-points, 3,005 bands, 165 eV screening cutoff) on 16 vCPUs (AMD EPYC), summing to 83 s.", "G₀W₀@r²SCAN quasiparticle energies with their ground state, 2 runs (16 atoms, 2 k-points): 70 s (1,457 bands, 100 eV screening cutoff) and 2.1 min (1,585 bands, 105 eV screening cutoff) on 4 vCPUs (Intel Xeon).", "G₀W₀@r²SCAN quasiparticle energies with their ground state (16 atoms, 2 k-points, 5,828 bands, 260 eV screening cutoff): 2.9 min on 60 vCPUs (AMD EPYC).", "r²SCAN+rVV10 single point with band energies, 2 runs (16 atoms, 48 k-points): 7 s (bands at 1 k-point) and 17 s (bands at 4 k-points) on 16 vCPUs.", "r²SCAN single point (16 atoms, 18 k-points): 23 s on 4 vCPUs (Intel Xeon).", "r²SCAN single point (16 atoms, 72 k-points): 11 s on 16 vCPUs (AMD EPYC).", "r²SCAN single point with band energies, 4 runs (16 atoms, 48 k-points): from 7 s (bands at 33 k-points) to 18 s (bands at 91 k-points) on 16 vCPUs (AMD EPYC), summing to 42 s.", "r²SCAN+SOC single point with band energies (16 atoms, 36 k-points, with a search for the band edges over many further k-points): 25 s on 16 vCPUs (AMD EPYC).", "Together these used 4.0 vCPU-hours."]}}